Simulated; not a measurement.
{"formula": "Ba2Ag3ZnAl4", "space_group": "P-4m2", "property": "plasma frequency and Fermi velocity", "method": {"name": "r²SCAN", "program": "The DFT code and BoltzTraP2 26.3.1", "known_error": "In our tests on 28 metals, its plasma frequencies missed the measured ones by 13% in the median and were mostly too high, most of all in the magnets Fe and FeSn, at 1.7 and 2.6 times the measured."}, "notes": ["BoltzTraP2 interpolated the bands from 1440 irreducible k-points. The sums over the Fermi surface are at 300 K, without spin–orbit coupling. The plasma frequency is Drude's, unscreened. All electrons are taken to have one mean free path λ, which isn't calculated. Correlations that make electrons heavier are left out."], "structure": {"cell": {"a": 4.603, "c": 11.08}, "sites": [["Ba", "2g", 0, 0.5, 0.2469], ["Ag", "1a", 0, 0, 0], ["Ag", "2g", 0, 0.5, 0.6269], ["Zn", "1b", 0.5, 0.5, 0], ["Al", "1c", 0.5, 0.5, 0.5], ["Al", "1d", 0, 0, 0.5], ["Al", "2g", 0, 0.5, 0.8802]], "relaxed_in": "r²SCAN", "starting_structure": "a calculated one from the Alexandria database"}, "values": {"plasma_frequency_eV": 4.46, "rms_fermi_velocity_1e5_m_per_s": 5.34, "resistivity_times_mean_free_path_1e-16_ohm_m2": 14.3, "lowest_plasma_frequency_eV": 3.74, "highest_plasma_frequency_eV": 4.78, "resistivity_times_mean_free_path_along_best_axis_1e-16_ohm_m2": 11.7, "resistivity_times_mean_free_path_along_worst_axis_1e-16_ohm_m2": 25.4}, "ground_state": {"method": "r²SCAN", "program": "dft", "energy_above_hull_meV_per_atom": 86, "magnetic_order": "none"}, "notes_on_the_results": {"notes": ["The plasma frequency is 4.78 eV in the ab plane and 3.74 along c, with a root mean square of 4.46. On their own k-mesh, these sums have 0.63 states per eV and atom at the Fermi level.", "The resistivity times λ is 11.7 × 10⁻¹⁶ Ω m² in the ab plane and 25.4 along c, with a harmonic mean of 14.3."]}, "run_times": {"this_property": ["r²SCAN single point with band energies (10 atoms, 196 k-points, bands at 40 k-points): 25 s on 4 vCPUs (Intel Xeon).", "r²SCAN single point with band energies, 9 runs (10 atoms, 196 k-points): from 16 s (bands at 98 k-points) to 53 s (bands at 720 k-points) on 16 vCPUs (Intel Xeon), summing to 4.7 min.", "BoltzTraP2, band interpolation and Boltzmann transport, 5 runs (10 atoms, 7 bands): from 7 s (228 irreducible k-points) to 18 s (1,440 irreducible k-points) on 4 vCPUs (AMD EPYC), summing to 52 s.", "Together these used 80 vCPU-minutes."]}}